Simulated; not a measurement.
{"formula": "Lu2TiO5", "space_group": "C2/c", "property": "Bader charges", "method": {"name": "r²SCAN, with Bader's analysis of the density", "program": "our DFT code", "known_error": "In our tests on over 100 crystals, our DFT code's and VASP's mean charges of an element differed by 0.01 e in the median, and by about 0.3 e at most, in perchlorates, where our DFT code's match a calculation with all the electrons."}, "notes": ["A Bader charge is not an oxidation state: in a salt it's usually smaller, and in an alloy it also counts how the atoms share the space.", "Our own script averages the atoms' charges, and gives any maximum of the density on a bond between two like atoms of a non-metal or metalloid to those atoms.", "The remaining notes are on the crystal's structure and ground state.", "In a wide-gap oxide of Ti, V, Nb, Ta, Mo or W, the gap in r²SCAN is typically 0 to 15% below the measured edge of absorption, by our tests."], "caution": "The crystal's structure or ground state is in some doubt; see the notes after the results.", "structure": {"cell": {"a": 11.428, "b": 5.192, "c": 7.387, "beta": 113.73}, "sites": [["Lu", "8f", 0.1395, 0.489, 0.2552], ["Ti", "4a", 0, 0, 0], ["O", "4e", 0, 0.169, 0.25], ["O", "8f", 0.0741, 0.3188, 0.9584], ["O", "8f", 0.1704, 0.1501, 0.6405]], "relaxed_in": "r²SCAN", "starting_structure": "a calculated one from the Alexandria database"}, "values": {"mean_charges_e": {"Lu": 2.19, "Ti": 2.37, "O": -1.35}, "mean_basin_volumes_Å3": {"Lu": 12.2, "Ti": 6.9, "O": 13.8}}, "ground_state": {"method": "r²SCAN", "program": "our DFT code", "energy_above_hull_meV_per_atom": 65, "magnetic_order": "none"}, "notes_on_the_results": {"notes": ["The remaining notes are on the crystal's structure and ground state.", "The crystal lies 65 meV per atom above another structure of this formula, one from the Materials Project in space group Pnma."]}, "run_times": {"this_property": ["Our DFT code, r²SCAN single point with Bader charges (16 atoms, 200 k-points): 11 s on 16 vCPUs (AMD EPYC)."]}}